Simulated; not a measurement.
{"series": "Sc(CH3NCH2)(N(CH3)2)2* → Sc(N(CH3)2)2* + CH3NCH2*, on the clean faces of conductors", "what_changes": "the face", "about": "These values are gathered from the members' own records, and the series may have further members that aren't given here. A pair of members is compared in the methods that have both. The methods disagree on it if two put it in opposite orders, each by more than any stated margin, and it's otherwise too close to tell if one is within that margin. Signs are counted likewise. A percentage is null where the mean size is within the margin. Agreement between methods doesn't show that they're right.", "quantities": [{"quantity": "the reaction's energy, in eV", "methods_and_checks": ["Plane-wave PAW DFT. rev-vdW-DF2 made the structures and vibrations, from starts that learned potentials proposed, and r²SCAN+rVV10, optB88-vdW and RPBE are single points on those structures. optB88-vdW is close kin to rev-vdW-DF2, so their agreement shows little, and RPBE has no dispersion, so it binds large fragments too weakly. A star marks what is adsorbed. Each fragment is alone in its cell on a clean face, where a film that grows is crowded and rough. Energies are electronic, with no zero-point energy unless they say so. Against 9 binding energies of H, O and small molecules on Ru, Rh and Ir, derived from measurements, the mean absolute error was 0.33 eV (29% of the mean size) in rev-vdW-DF2, 0.49 (43%) in r²SCAN+rVV10, 0.33 (29%) in optB88-vdW and 0.29 (25%) in RPBE. In rev-vdW-DF2, all of them were too strong. RPBE's error is mostly that of NH₃ and two alkanes, which it binds too weakly or not at all. In rev-vdW-DF2, 7 differences between them of over 0.2 eV (0.61 on average) were 25% off, and 100% had the right sign. So rev-vdW-DF2 missed our pass mark (0.2 eV and 25%, with differences under 50% off and 85% right in sign). Trends between faces are barely tested. No measured case had a halogen, a precursor or a large ligand, or was on Mo or a compound. In all 26 whole reactions that were checked against tabulated enthalpies (of metal halides, carbonyls and RuO₄), all four methods put the way from the gaseous precursor to the film too far uphill, by a mean 1.6 to 1.9 eV a molecule (47% to 57% of the mean size). Their spread doesn't show this error, and how it's shared among the steps is unknown."], "members": [{"member": "Al₃Sc(111)", "rev-vdW-DF2": -0.26, "r²SCAN+rVV10": -0.31, "optB88-vdW": -0.23, "RPBE": -0.18}, {"member": "ScSi(010)", "rev-vdW-DF2": 1.58, "r²SCAN+rVV10": 1.68, "optB88-vdW": 1.65, "RPBE": 1.34}], "agreement": {"margin": 0.05, "all methods but RPBE": {"on_each_member's_sign": {"agree": 2, "disagree": 0}, "on_each_pair's_order": {"agree": 1, "disagree": 0}}, "all methods": {"on_each_member's_sign": {"agree": 2, "disagree": 0}, "on_each_pair's_order": {"agree": 1, "disagree": 0}}, "r²SCAN+rVV10 against rev-vdW-DF2": {"on_each_member's_sign": {"agree": 2, "disagree": 0}, "on_each_pair's_order": {"agree": 1, "disagree": 0}, "mean_difference": 0.025, "mean_absolute_difference_as_percent_of_the_mean_size": 8.2, "mean_absolute_difference_in_changes_between_members_as_percent_of_their_mean_size": 8.2}, "optB88-vdW against rev-vdW-DF2": {"on_each_member's_sign": {"agree": 2, "disagree": 0}, "on_each_pair's_order": {"agree": 1, "disagree": 0}, "mean_difference": 0.05, "mean_absolute_difference_as_percent_of_the_mean_size": 5.4, "mean_absolute_difference_in_changes_between_members_as_percent_of_their_mean_size": 2.2}, "RPBE against rev-vdW-DF2": {"on_each_member's_sign": {"agree": 2, "disagree": 0}, "on_each_pair's_order": {"agree": 1, "disagree": 0}, "mean_difference": -0.08, "mean_absolute_difference_as_percent_of_the_mean_size": 17.4, "mean_absolute_difference_in_changes_between_members_as_percent_of_their_mean_size": 17.4}}}, {"quantity": "the barrier, as the rise from the reactants to the highest of them, the top and the products, in eV", "methods_and_checks": ["Plane-wave PAW DFT. rev-vdW-DF2 made the structures and vibrations, from starts that learned potentials proposed, and r²SCAN+rVV10, optB88-vdW and RPBE are single points on those structures. optB88-vdW is close kin to rev-vdW-DF2, so their agreement shows little, and RPBE has no dispersion, so it binds large fragments too weakly. A star marks what is adsorbed. Each fragment is alone in its cell on a clean face, where a film that grows is crowded and rough. Energies are electronic, with no zero-point energy unless they say so. Against 15 barriers of small molecules on Ru, Rh, Ir and NiAl, derived from measurements (three are those of functionals that match molecular beams, one of them RPBE), the mean absolute error was 0.41 eV (46% of the mean size) in rev-vdW-DF2, 0.50 (55%) in r²SCAN+rVV10, 0.35 (39%) in optB88-vdW and 0.16 (18%) in RPBE. On average rev-vdW-DF2 put the 7 from the gas 0.56 eV (77%) too low, the 5 splittings on the surface 0.29 eV (31%) too low and the 3 recombinations 0.28 eV (22%) too high. In rev-vdW-DF2, 29 differences between them of over 0.2 eV (0.87 on average) were 58% off, and 86% had the right sign. So rev-vdW-DF2 missed our pass mark (0.2 eV and 25%, with differences under 50% off and 85% right in sign). RPBE met it. Trends between faces are barely tested. No measured case had a halogen, a precursor or a large ligand, or was on Mo or a silicide. In all 26 whole reactions that were checked against tabulated enthalpies (of metal halides, carbonyls and RuO₄), all four methods put the way from the gaseous precursor to the film too far uphill, by a mean 1.6 to 1.9 eV a molecule (47% to 57% of the mean size). Their spread doesn't show this error, and how it's shared among the steps is unknown."], "members": [{"member": "Al₃Sc(111)", "rev-vdW-DF2": 0.42, "r²SCAN+rVV10": 0.44, "optB88-vdW": 0.44, "RPBE": 0.24}, {"member": "ScSi(010)", "note": "Further bonds part past its top.", "rev-vdW-DF2": 1.84, "r²SCAN+rVV10": 1.94, "optB88-vdW": 1.86, "RPBE": 1.61}], "agreement": {"margin": 0.05, "all methods but RPBE": {"on_each_member's_sign": {"agree": 2, "disagree": 0}, "on_each_pair's_order": {"agree": 1, "disagree": 0}}, "all methods": {"on_each_member's_sign": {"agree": 2, "disagree": 0}, "on_each_pair's_order": {"agree": 1, "disagree": 0}}, "r²SCAN+rVV10 against rev-vdW-DF2": {"on_each_member's_sign": {"agree": 2, "disagree": 0}, "on_each_pair's_order": {"agree": 1, "disagree": 0}, "mean_difference": 0.06, "mean_absolute_difference_as_percent_of_the_mean_size": 5.3, "mean_absolute_difference_in_changes_between_members_as_percent_of_their_mean_size": 5.6}, "optB88-vdW against rev-vdW-DF2": {"on_each_member's_sign": {"agree": 2, "disagree": 0}, "on_each_pair's_order": {"agree": 1, "disagree": 0}, "mean_difference": 0.02, "mean_absolute_difference_as_percent_of_the_mean_size": 1.8, "mean_absolute_difference_in_changes_between_members_as_percent_of_their_mean_size": 0.0}, "RPBE against rev-vdW-DF2": {"on_each_member's_sign": {"agree": 2, "disagree": 0}, "on_each_pair's_order": {"agree": 1, "disagree": 0}, "mean_difference": -0.205, "mean_absolute_difference_as_percent_of_the_mean_size": 18.1, "mean_absolute_difference_in_changes_between_members_as_percent_of_their_mean_size": 3.5}}}]}